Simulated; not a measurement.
{"formula": "PdO2", "space_group": "P4_2/mnm", "property": "phonon-limited electrical resistivity", "method": {"name": "An attempt at harmonic phonons and their coupling to each spin's electrons by linear response in PBEsol, without spin–orbit coupling", "program": "dft", "known_error": "It leaves out magnons and disorder of the spins, and in our tests it gave 0.24 to 0.79 times the measured resistivities of seven magnets that are ordered at 300 K, and Fe's current a polarisation of 21%, against 77% measured in a film (arXiv:2412.20531)."}, "notes": ["It's in PBEsol since we don't run r²SCAN's linear response on magnets.", "The remaining notes are on the crystal's structure and ground state.", "A real form can lie above another if it is made at high pressure or temperature. DFT can also misrank two forms, as r²SCAN puts rutile above anatase, and hcp Co above bcc.", "Without a U, r²SCAN can turn an insulating oxide or halide with moments into a metal.", "r²SCAN can give a metal moments that are too large, or that the real one lacks, and can choose the wrong order."], "caution": "The crystal's structure or ground state is in some doubt; see the notes after the results.", "values": {"resistivity_300K_microohm_cm": null}, "structure": {"cell": {"a": 4.52, "c": 3.14}, "sites": [["Pd", "2a", 0, 0, 0], ["O", "4f", 0.3082, 0.3082, 0]], "relaxed_in": "r²SCAN", "starting_structure": "a calculated one from the Materials Project"}, "ground_state": {"method": "r²SCAN", "program": "dft", "energy_above_hull_meV_per_atom": 47, "magnetic_order": "ferromagnetic", "kind_of_order_is_decided_in_this_method": false}, "notes_on_the_results": {"notes": ["No value is given. PBEsol loses its moments, so the response would be of another state than the ground state's. Either state may be the real one.", "The remaining notes are on the crystal's structure and ground state.", "The crystal lies 47 meV per atom above another structure of this formula, one built by analogy with a form of PtO₂, in space group Pnnm.", "The magnetic order is undecided, since the lowest states are too close to rank with confidence."]}, "run_times": {"this_property": ["PBEsol single point, 3 runs (6 atoms): from 5 s (128 k-points, spin-polarised) to 9 s (1,408 k-points, spin-polarised) on 4 vCPUs (AMD EPYC), summing to 19 s.", "PBEsol relaxation (6 atoms, 588 k-points, spin-polarised, 5 steps): 9 s on 4 vCPUs (AMD EPYC).", "Together these used 1.9 vCPU-minutes."]}}